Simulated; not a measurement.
{"formula": "C12H16Cl2CuN4O4", "space_group": "P2_1/c", "property": "orbital make-up of the electronic states", "method": {"name": "r²SCAN+rVV10, with Löwdin's projections of the states", "program": "our DFT code", "known_error": "In our tests on 61 crystals, our DFT code and VASP agreed within 0.05 eV on a centre and 1 point on a share nine times in ten, but another choice of orbitals often changes a share by 10 to 60% of itself, and typically moves a centre by 0.1 eV, or by 0.3 for an early metal's d and 0.7 for a metal's p."}, "notes": ["Our DFT code projects the states on free atoms' orbitals, made orthogonal by Löwdin's method, and our own script averages over energy, so counts and shares are approximate.", "A shell's centre is the mean energy of the middle 80% of its filled states, over all its element's atoms, and its marks are the means around their 10% and 90% points. Its count includes its share of the bonds, so a formally empty shell has one too.", "Energies are from the valence-band top, and states are counted down to −12 eV. A shell may have gaps between its marks, so its centre is a mean and needn't be a level. Weight in a distant band can pull a mark far out, and the centre too.", "The shares of the highest filled and the lowest empty state are means over any states that are degenerate with them. Those within 0.3 eV can differ, since a flatter band nearby can outweigh that state.", "The rest of the states lies in shells that aren't named, such as most elements' outer s, or in no orbital, as between the atoms. Most metals' empty p shells aren't projected on, so their neighbours' counts and shares take in part of that weight.", "The remaining notes are on the crystal's structure and ground state.", "r²SCAN binds monovalent Cu in oxides too weakly against divalent Cu and the metal, by about 0.1 eV for each Cu atom in our test against measurement. So it makes Cu₂O unstable against CuO and Cu, though the real one is stable.", "Without a U, the gap in r²SCAN+rVV10 of a compound with moments on an open d shell can be several times too narrow.", "r²SCAN+rVV10 can choose the wrong magnetic order, or give one to a crystal that really has none."], "caution": "Some of these results are doubtful; see the notes after them.", "values": {"filled_shells": {"N 2p": {"electrons_per_atom": 3.8, "centre_eV": -5.79, "lower_mark_eV": -10.2, "upper_mark_eV": -1.8}, "H 1s": {"electrons_per_atom": 0.5, "centre_eV": -6.87, "lower_mark_eV": -10.2, "upper_mark_eV": -3.9}, "Cu 3d": {"electrons_per_atom": 9.2, "centre_eV": -2.07, "lower_mark_eV": -4.6, "upper_mark_eV": -0.4}, "C 2p": {"electrons_per_atom": 2.5, "centre_eV": -5.54, "lower_mark_eV": -9.8, "upper_mark_eV": -2.0}, "O 2p": {"electrons_per_atom": 4.9, "centre_eV": -4.34, "lower_mark_eV": -8.0, "upper_mark_eV": -1.6}, "Cl 3p": {"electrons_per_atom": 5.7, "centre_eV": -1.46, "lower_mark_eV": -2.1, "upper_mark_eV": -1.2}}, "shares_within_0.3_eV_of_the_valence_band_top_percent": {"Cu 3d": 60, "O 2p": 24, "N 2p": 6, "C 2p": 2, "Cl 3p": 1, "H 1s": 1, "the rest": 6}, "shares_within_0.3_eV_of_the_conduction_band_bottom_percent": {"Cu 3d": 62, "O 2p": 13, "N 2p": 12, "C 2p": 3, "H 1s": 1, "the rest": 8}, "shares_of_the_highest_filled_state_percent": {"Cu 3d": 65, "O 2p": 25, "N 2p": 3, "Cl 3p": 2, "C 2p": 1, "the rest": 5}, "shares_of_the_lowest_empty_state_percent": {"Cu 3d": 62, "O 2p": 13, "N 2p": 12, "C 2p": 3, "H 1s": 1, "the rest": 9}, "other_spins_edge_below_the_valence_band_top_eV": 0.31, "other_spins_edge_above_the_conduction_band_bottom_eV": 0.48, "top_and_bottom_have_opposite_spins": false}, "structure": {"cell": {"a": 6.162, "b": 9.989, "c": 13.409, "beta": 111.77}, "sites": [["N", "4e", 0.214, 0.1403, 0.0785], ["N", "4e", 0.2717, 0.635, 1.0002], ["H", "4e", 0.0045, 0.0105, 0.7814], ["H", "4e", 0.1166, 0.1459, 0.838], ["H", "4e", 0.1463, 0.0389, 0.6379], ["H", "4e", 0.2124, 0.5508, 0.9552], ["H", "4e", 0.2356, 0.7162, 0.2669], ["H", "4e", 0.4455, 0.6398, 0.0479], ["H", "4e", 0.4263, 0.5649, 0.7603], ["H", "4e", 0.4797, 0.5318, 0.3772], ["Cu", "2a", 0, 0, 0], ["C", "4e", 0.1092, 0.2421, 0.5802], ["C", "4e", 0.1439, 0.744, 0.9888], ["C", "4e", 0.2328, 0.1334, 0.6376], ["C", "4e", 0.4216, 0.7312, 0.3095], ["C", "4e", 0.4435, 0.127, 0.1304], ["C", "4e", 0.4713, 0.1479, 0.6945], ["O", "4e", 0.1044, 0.0503, 0.8494], ["O", "4e", 0.2292, 0.649, 0.5366], ["Cl", "4e", 0.1765, 0.1297, 0.3506]], "relaxed_in": "r²SCAN+rVV10", "starting_structure": "a measured one from the Crystallography Open Database"}, "ground_state": {"method": "r²SCAN+rVV10", "program": "our DFT code", "energy_above_hull_meV_per_atom": 174, "magnetic_order": "ferromagnetic", "kind_of_order_is_decided_in_this_method": false}, "notes_on_the_results": {"notes": ["What a shell has below the lowest energy that is counted, as in the 2s bands of N, O and F, is left out, so its count can be short. That limit may run through a band here, so the marks and centres of N 2p and H 1s may depend on it.", "The remaining notes are on the crystal's structure and ground state.", "Its volume ends 5% smaller than in the measured structure from which it began. The calculation leaves out thermal and zero-point expansion.", "The magnetic order is undecided, since the lowest states are too close to rank with confidence."]}, "run_times": {"this_property": ["Our DFT code, r²SCAN+rVV10 single point with density of states (78 atoms, 36 k-points, 270-point k-mesh for the density of states, spin-polarised): 5.2 min on 16 vCPUs (AMD EPYC)."]}}